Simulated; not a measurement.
{"formula": "BiRuSbO6", "space_group": "P-31c", "property": "magnetic ordering temperature, exchange couplings and magnons", "method": {"name": "r²SCAN fit to collinear orders' energies, with a classical Monte Carlo", "program": "The DFT code and UppASD 6.0.2", "known_error": "On insulators in our tests, it came within a quarter of the measured ordering temperature for 8 of 17, and was mostly too high."}, "notes": ["The couplings are from the energies of collinear orders, with the relaxed crystal held. 10 runs were made, in cells of up to 36 atoms. The k-meshes have 48 to 75 points.", "The magnons are from linear spin-wave theory without anisotropy.", "The Curie–Weiss temperature is much rougher than an ordering temperature, and can have the wrong sign where couplings compete.", "A coupling's neighbours are the number of such pairs that an atom of its first site has, on average.", "With the same couplings, quantum spins S would have mean-field and Curie–Weiss temperatures (S + 1)/S times as large as these classical ones.", "The values leave out spin–orbit coupling.", "The remaining notes are on the crystal's structure and ground state.", "The ground state's two gaps alone don't show whether spin–orbit coupling has inverted the bands.", "With spin–orbit coupling a gap in r²SCAN is usually too narrow, unless the bands are inverted, so it needn't be nearer the real one than the gap without.", "The magnetic orders were compared without spin–orbit coupling, which is strong on Ru, and can change which is lowest.", "r²SCAN can choose the wrong magnetic order, or give one to a crystal that really has none."], "caution": "Some of these results are doubtful; see the notes after them.", "structure": {"cell": {"a": 5.279, "c": 9.874}, "sites": [["Bi", "2b", 0, 0, 0], ["Ru", "2c", "1/3", "2/3", 0.25], ["Sb", "2d", "2/3", "1/3", 0.25], ["O", "12i", 0.0002, 0.3682, 0.1401]], "relaxed_in": "r²SCAN", "starting_structure": "a calculated one from the Alexandria database"}, "values": {"neel_temperature_K": 110, "mean_field_temperature_K": 134, "curie_weiss_temperature_K": 20, "model_keeps_the_order": true, "magnon_bandwidth_meV": 45, "fastest_magnon_speed_km_per_s": 13, "mean_spins_with_what_they_induce_μB": {"Ru": 2.0}, "chief_couplings": [{"pair": "Ru–Ru", "distance_Å": 5.28, "neighbours": 6, "spins": "parallel", "J_meV": 3.32}, {"pair": "Ru–Ru", "distance_Å": 5.8, "neighbours": 6, "spins": "opposed", "J_meV": -0.98}, {"pair": "Ru–Ru", "distance_Å": 7.84, "neighbours": 6, "spins": "opposed", "J_meV": -1.47}]}, "ground_state": {"method": "r²SCAN", "program": "dft", "energy_above_hull_meV_per_atom": 69, "magnetic_order": "antiferromagnetic"}, "notes_on_the_results": {"notes": ["They are fitted to E = −Σ J e·e over pairs of unit vectors, so a positive J favours parallel spins. There are 3 couplings, out to 7.8 Å, which take in those of longer bonds. The fit misses the energies by 0.38 meV per spin, where those energies span 24 meV per spin. So large a misfit could hide weak couplings that matter, so the results are rough.", "All of one atom's couplings add up to: Ru +34.6 meV. In such a sum each counts as positive where it favours this order. In the model, parallel spins lie 15 meV per spin above this order, with the structure held.", "In the model this order is stable against every small turn, so no spiral, canting or other order lies lower.", "The remaining notes are on the crystal's structure and ground state.", "Without a U, the gap in r²SCAN of a compound with moments on an open d shell can be several times too narrow."]}, "run_times": {"this_property": ["r²SCAN single point, 2 runs (18 atoms, 75 k-points, spin-polarised): 21 to 37 s each on 4 vCPUs (AMD EPYC).", "r²SCAN single point, 8 runs (36 atoms, spin-polarised): from 13 s (48 k-points) to 1.7 min (54 k-points) on 16 vCPUs (AMD EPYC), summing to 5.8 min.", "UppASD, classical Heisenberg Monte Carlo temperature scan with the model's ground state and spin waves (2 spins and 18 couplings per cell, supercells of some thousands of spins): 14 s on 16 vCPUs (Intel Xeon).", "Together these used 1.7 vCPU-hours."]}}